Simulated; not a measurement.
{"material": "amorphous Zr₀.₆Si₀.₄O₁.₂₂N₀.₅₂ on GaN", "family": "amorphous insulators on GaN and silicon carbide", "design": {"channel": "GaN", "host": "Zr", "guest": "Si", "share": 0.4, "nitrogen": 0.3}, "what": "one periodic stack of amorphous Zr₀.₆Si₀.₄O₁.₂₂N₀.₅₂ and GaN(0001), with two interfaces", "formula": "Ga120Zr25H18N144O57Si17", "method": "Quenched from the melt with the learned potential PET-MAD, and partly relaxed in r²SCAN with the channel's inner planes held. The barriers use this stack's line-up, HSE06 edges for the channel, and dielectric-dependent PBE0 edges for the vibrating glass. The channel is two mirrored halves, whose backs are capped with hydrogen and face each other across a gap.", "check_against_measurements": {"summary": "Barriers for holes were compared with 18 photoemission values from three groups, mostly of simple oxides on GaN. A change of insulator within one group's values was 0.63 eV off, against 1.03 eV for predicting no change, but among the metal oxides alone it was hardly better than predicting no change. Barriers for electrons failed the same check (1.6 eV off, no better than no change), and oxynitrides, the interface's own dipole and the other properties are unchecked.", "properties": {"barrier for holes": {"bar": "missed, with an error in a change of 0.63 eV, where 0.5 was allowed and predicting no change gives 1.03", "least_change_taken_as_resolved": "0.65 eV"}}, "failed": {"barrier for electrons": "an error in a change of 1.63 eV, against a bar of 0.50 and 1.60 for predicting no change"}}, "known_limit": "Against 12 measured cases on GaN and SiC, ten of this method's conduction edges were within about 0.8 eV, as often high as low. MgO's was about 3 eV too low, and that of an oxide of Al and Ti 1.5 eV too high. So a change in the barrier for electrons between insulators was no better than predicting none.", "caveats": ["By our own rule, a cell is partly crystallised if its cations' strongest Bragg peak is over half a perfect crystal's. Glassy ones have 0.15 to 0.4 of it, and some lie between.", "The hybrid's gaps of these glasses can miss those of real films by about 2 eV either way. Silica's is 9.9 eV against a measured 8.9 (Afanas'ev and Stesmans, 2000), and MgO's barriers on GaN are 2.3 eV for holes and 0.1 for electrons, against a measured 1.2 and 2.8 (Supardan and colleagues, 2019)."], "against_photoemission": "This very pair wasn't compared. In the check's ZrO₂ on GaN, the insulator's conduction edge over the channel's valence edge is 0.32 eV below one group's measured value, and the barrier for holes is 0.75 eV above one group's measured value. Nitrogen moves the valence edge, and this design may miss by another amount.", "quench_ps": 13.8, "partly_crystallised": false, "strongest_bragg_peak_of_the_cations": 0.421, "barriers_ev": {"electrons": 1.722, "holes": 0.071}, "r2scan_gap_at_one_k_point_ev": 1.977, "largest_force_left_ev_angstrom": 0.041, "structure_from_learned_potential": {"lattice_angstrom": [[9.567, 5.524, 0.0], [-9.567, 5.524, 0.0], [0.0, 0.0, 45.647]], "sites_fractional": [["Ga", 0.9959, 0.498, 0.6136], ["Ga", 0.1662, 0.835, 0.6136], ["Ga", 0.997, 0.9982, 0.6171], ["Ga", 0.1653, 0.336, 0.6171], ["Ga", 0.3283, 0.6624, 0.6147], ["Ga", 0.3335, 0.1702, 0.6176], ["Ga", 0.4931, 0.4954, 0.6104], ["Ga", 0.6652, 0.8345, 0.6155], ["Ga", 0.4965, 0.999, 0.614], ["Ga", 0.6681, 0.3336, 0.6121], ["Ga", 0.8233, 0.6635, 0.6125], ["Ga", 0.8317, 0.1652, 0.6122], ["N", 0.1635, 0.665, 0.6008], ["N", 0.3327, 0.0046, 0.6008], ["N", 0.1652, 0.1675, 0.6033], ["N", 0.3251, 0.4982, 0.5992], ["N", 0.496, 0.831, 0.6019], ["N", 0.4991, 0.3299, 0.5999], ["N", 0.6596, 0.6687, 0.5992], ["N", 0.8312, 0.9967, 0.6008], ["N", 0.664, 0.164, 0.5997], ["N", 0.833, 0.5014, 0.5995], ["N", 0.9957, 0.8311, 0.6015], ["N", 0.9998, 0.3337, 0.5998], ["Ga", 0.1664, 0.6662, 0.5578], ["Ga", 0.3337, 0.0016, 0.558], ["Ga", 0.1668, 0.1672, 0.5593], ["Ga", 0.3308, 0.4994, 0.5572], ["Ga", 0.4997, 0.8327, 0.5582], ["Ga", 0.4992, 0.3317, 0.5573], ["Ga", 0.6658, 0.6676, 0.5569], ["Ga", 0.8333, 0.999, 0.5579], ["Ga", 0.6664, 0.166, 0.5572], ["Ga", 0.8338, 0.5002, 0.557], ["Ga", 0.9997, 0.8337, 0.5581], ["Ga", 0.0011, 0.3337, 0.5576], ["N", 0.0, 0.5, 0.5438], ["N", 0.1667, 0.8333, 0.5438], ["N", 0.0, 0.0, 0.5438], ["N", 0.1667, 0.3333, 0.5438], ["N", 0.3333, 0.6667, 0.5438], ["N", 0.3333, 0.1667, 0.5438], ["N", 0.5, 0.5, 0.5438], ["N", 0.6667, 0.8333, 0.5438], ["N", 0.5, 0.0, 0.5438], ["N", 0.6667, 0.3333, 0.5438], ["N", 0.8333, 0.6667, 0.5438], ["N", 0.8333, 0.1667, 0.5438], ["Ga", 0.0, 0.5, 0.5009], ["Ga", 0.1667, 0.8333, 0.5009], ["Ga", 0.0, 0.0, 0.5009], ["Ga", 0.1667, 0.3333, 0.5009], ["Ga", 0.3333, 0.6667, 0.5009], ["Ga", 0.3333, 0.1667, 0.5009], ["Ga", 0.5, 0.5, 0.5009], ["Ga", 0.6667, 0.8333, 0.5009], ["Ga", 0.5, 0.0, 0.5009], ["Ga", 0.6667, 0.3333, 0.5009], ["Ga", 0.8333, 0.6667, 0.5009], ["Ga", 0.8333, 0.1667, 0.5009], ["N", 0.1667, 0.6667, 0.4869], ["N", 0.3333, 1.0, 0.4869], ["N", 0.1667, 0.1667, 0.4869], ["N", 0.3333, 0.5, 0.4869], ["N", 0.5, 0.8333, 0.4869], ["N", 0.5, 0.3333, 0.4869], ["N", 0.6667, 0.6667, 0.4869], ["N", 0.8333, 1.0, 0.4869], ["N", 0.6667, 0.1667, 0.4869], ["N", 0.8333, 0.5, 0.4869], ["N", 0.0, 0.8333, 0.4869], ["N", 1.0, 0.3333, 0.4869], ["Ga", 0.1667, 0.6667, 0.444], ["Ga", 0.3333, 1.0, 0.444], ["Ga", 0.1667, 0.1667, 0.444], ["Ga", 0.3333, 0.5, 0.444], ["Ga", 0.5, 0.8333, 0.444], ["Ga", 0.5, 0.3333, 0.444], ["Ga", 0.6667, 0.6667, 0.444], ["Ga", 0.8333, 1.0, 0.444], ["Ga", 0.6667, 0.1667, 0.444], ["Ga", 0.8333, 0.5, 0.444], ["Ga", 0.0, 0.8333, 0.444], ["Ga", 1.0, 0.3333, 0.444], ["N", 0.0, 0.5, 0.43], ["N", 0.1667, 0.8333, 0.43], ["N", 0.0, 0.0, 0.43], ["N", 0.1667, 0.3333, 0.43], ["N", 0.3333, 0.6667, 0.43], ["N", 0.3333, 0.1667, 0.43], ["N", 0.5, 0.5, 0.43], ["N", 0.6667, 0.8333, 0.43], ["N", 0.5, 0.0, 0.43], ["N", 0.6667, 0.3333, 0.43], ["N", 0.8333, 0.6667, 0.43], ["N", 0.8333, 0.1667, 0.43], ["Ga", 0.0, 0.5, 0.3871], ["Ga", 0.1667, 0.8333, 0.3871], ["Ga", 0.0, 0.0, 0.3871], ["Ga", 0.1667, 0.3333, 0.3871], ["Ga", 0.3333, 0.6667, 0.3871], ["Ga", 0.3333, 0.1667, 0.3871], ["Ga", 0.5, 0.5, 0.3871], ["Ga", 0.6667, 0.8333, 0.3871], ["Ga", 0.5, 0.0, 0.3871], ["Ga", 0.6667, 0.3333, 0.3871], ["Ga", 0.8333, 0.6667, 0.3871], ["Ga", 0.8333, 0.1667, 0.3871], ["N", 0.1667, 0.6667, 0.3731], ["N", 0.3333, 1.0, 0.3731], ["N", 0.1667, 0.1667, 0.3731], ["N", 0.3333, 0.5, 0.3731], ["N", 0.5, 0.8333, 0.3731], ["N", 0.5, 0.3333, 0.3731], ["N", 0.6667, 0.6667, 0.3731], ["N", 0.8333, 1.0, 0.3731], ["N", 0.6667, 0.1667, 0.3731], ["N", 0.8333, 0.5, 0.3731], ["N", 0.0, 0.8333, 0.3731], ["N", 1.0, 0.3333, 0.3731], ["H", 0.3333, 1.0, 0.3507], ["H", 0.1667, 0.1667, 0.3507], ["H", 0.3333, 0.5, 0.3507], ["H", 0.5, 0.8333, 0.3507], ["H", 0.6667, 0.6667, 0.3507], ["H", 0.6667, 0.1667, 0.3507], ["H", 0.8333, 0.5, 0.3507], ["H", 0.0, 0.8333, 0.3507], ["H", 1.0, 0.3333, 0.3507], ["Ga", 0.0048, 0.502, 0.004], ["Ga", 0.1707, 0.8388, 0.998], ["Ga", 0.0006, 0.9959, 0.9985], ["Ga", 0.1697, 0.334, 0.0028], ["Ga", 0.3351, 0.6665, 0.0027], ["Ga", 0.3396, 0.1694, 0.0004], ["Ga", 0.501, 0.4955, 0.9955], ["Ga", 0.6659, 0.8261, 0.0007], ["Ga", 0.5048, 0.0039, 0.0062], ["Ga", 0.6791, 0.3427, 0.9971], ["Ga", 0.8423, 0.6693, 0.9984], ["Ga", 0.834, 0.1636, 0.0024], ["N", 0.1717, 0.6728, 0.0143], ["N", 0.3377, 0.0023, 0.0144], ["N", 0.168, 0.165, 0.0134], ["N", 0.338, 0.501, 0.0149], ["N", 0.501, 0.835, 0.0148], ["N", 0.5092, 0.3367, 0.0125], ["N", 0.6697, 0.6604, 0.0128], ["N", 0.8327, 0.9958, 0.0139], ["N", 0.6702, 0.1717, 0.0141], ["N", 0.8388, 0.5031, 0.0149], ["N", 0.0047, 0.8353, 0.0147], ["N", 0.0001, 0.3312, 0.0151], ["Ga", 0.1677, 0.6688, 0.0573], ["Ga", 0.3321, 0.9999, 0.0575], ["Ga", 0.1662, 0.1653, 0.0567], ["Ga", 0.3352, 0.5, 0.0573], ["Ga", 0.5005, 0.8328, 0.0581], ["Ga", 0.5022, 0.3352, 0.0558], ["Ga", 0.6671, 0.6643, 0.0559], ["Ga", 0.8337, 0.9986, 0.0568], ["Ga", 0.6681, 0.1694, 0.0576], ["Ga", 0.8329, 0.5008, 0.0572], ["Ga", 0.9999, 0.8331, 0.0566], ["Ga", 0.0002, 0.3331, 0.0579], ["N", 0.0, 0.5, 0.0709], ["N", 0.1667, 0.8333, 0.0709], ["N", 0.0, 0.0, 0.0709], ["N", 0.1667, 0.3333, 0.0709], ["N", 0.3333, 0.6667, 0.0709], ["N", 0.3333, 0.1667, 0.0709], ["N", 0.5, 0.5, 0.0709], ["N", 0.6667, 0.8333, 0.0709], ["N", 0.5, 0.0, 0.0709], ["N", 0.6667, 0.3333, 0.0709], ["N", 0.8333, 0.6667, 0.0709], ["N", 0.8333, 0.1667, 0.0709], ["Ga", 0.0, 0.5, 0.1138], ["Ga", 0.1667, 0.8333, 0.1138], ["Ga", 0.0, 0.0, 0.1138], ["Ga", 0.1667, 0.3333, 0.1138], ["Ga", 0.3333, 0.6667, 0.1138], ["Ga", 0.3333, 0.1667, 0.1138], ["Ga", 0.5, 0.5, 0.1138], ["Ga", 0.6667, 0.8333, 0.1138], ["Ga", 0.5, 0.0, 0.1138], ["Ga", 0.6667, 0.3333, 0.1138], ["Ga", 0.8333, 0.6667, 0.1138], ["Ga", 0.8333, 0.1667, 0.1138], ["N", 0.1667, 0.6667, 0.1278], ["N", 0.3333, 1.0, 0.1278], ["N", 0.1667, 0.1667, 0.1278], ["N", 0.3333, 0.5, 0.1278], ["N", 0.5, 0.8333, 0.1278], ["N", 0.5, 0.3333, 0.1278], ["N", 0.6667, 0.6667, 0.1278], ["N", 0.8333, 1.0, 0.1278], ["N", 0.6667, 0.1667, 0.1278], ["N", 0.8333, 0.5, 0.1278], ["N", 0.0, 0.8333, 0.1278], ["N", 1.0, 0.3333, 0.1278], ["Ga", 0.1667, 0.6667, 0.1707], ["Ga", 0.3333, 1.0, 0.1707], ["Ga", 0.1667, 0.1667, 0.1707], ["Ga", 0.3333, 0.5, 0.1707], ["Ga", 0.5, 0.8333, 0.1707], ["Ga", 0.5, 0.3333, 0.1707], ["Ga", 0.6667, 0.6667, 0.1707], ["Ga", 0.8333, 1.0, 0.1707], ["Ga", 0.6667, 0.1667, 0.1707], ["Ga", 0.8333, 0.5, 0.1707], ["Ga", 0.0, 0.8333, 0.1707], ["Ga", 1.0, 0.3333, 0.1707], ["N", 0.0, 0.5, 0.1847], ["N", 0.1667, 0.8333, 0.1847], ["N", 0.0, 0.0, 0.1847], ["N", 0.1667, 0.3333, 0.1847], ["N", 0.3333, 0.6667, 0.1847], ["N", 0.3333, 0.1667, 0.1847], ["N", 0.5, 0.5, 0.1847], ["N", 0.6667, 0.8333, 0.1847], ["N", 0.5, 0.0, 0.1847], ["N", 0.6667, 0.3333, 0.1847], ["N", 0.8333, 0.6667, 0.1847], ["N", 0.8333, 0.1667, 0.1847], ["Ga", 0.0, 0.5, 0.2276], ["Ga", 0.1667, 0.8333, 0.2276], ["Ga", 0.0, 0.0, 0.2276], ["Ga", 0.1667, 0.3333, 0.2276], ["Ga", 0.3333, 0.6667, 0.2276], ["Ga", 0.3333, 0.1667, 0.2276], ["Ga", 0.5, 0.5, 0.2276], ["Ga", 0.6667, 0.8333, 0.2276], ["Ga", 0.5, 0.0, 0.2276], ["Ga", 0.6667, 0.3333, 0.2276], ["Ga", 0.8333, 0.6667, 0.2276], ["Ga", 0.8333, 0.1667, 0.2276], ["N", 0.1667, 0.6667, 0.2416], ["N", 0.3333, 1.0, 0.2416], ["N", 0.1667, 0.1667, 0.2416], ["N", 0.3333, 0.5, 0.2416], ["N", 0.5, 0.8333, 0.2416], ["N", 0.5, 0.3333, 0.2416], ["N", 0.6667, 0.6667, 0.2416], ["N", 0.8333, 1.0, 0.2416], ["N", 0.6667, 0.1667, 0.2416], ["N", 0.8333, 0.5, 0.2416], ["N", 0.0, 0.8333, 0.2416], ["N", 1.0, 0.3333, 0.2416], ["H", 0.3333, 1.0, 0.264], ["H", 0.1667, 0.1667, 0.264], ["H", 0.3333, 0.5, 0.264], ["H", 0.5, 0.8333, 0.264], ["H", 0.6667, 0.6667, 0.264], ["H", 0.6667, 0.1667, 0.264], ["H", 0.8333, 0.5, 0.264], ["H", 0.0, 0.8333, 0.264], ["H", 1.0, 0.3333, 0.264], ["N", 0.369, 0.4888, 0.7015], ["Zr", 0.5867, 0.9338, 0.6895], ["N", 0.4614, 0.4872, 0.9544], ["O", 0.9512, 0.5723, 0.8529], ["O", 0.381, 0.8388, 0.7058], ["O", 0.5997, 0.7808, 0.9636], ["N", 0.944, 0.5401, 0.9093], ["O", 0.6861, 0.3328, 0.6529], ["O", 0.395, 0.1225, 0.7124], ["O", 0.5806, 0.8953, 0.7725], ["N", 0.576, 0.4111, 0.6981], ["O", 0.2254, 0.1552, 0.8386], ["O", 0.5958, 0.4548, 0.7804], ["Si", 0.8931, 0.5248, 0.9443], ["O", 0.16, 0.4769, 0.9141], ["Zr", 0.5945, 0.4882, 0.8563], ["O", 0.1135, 0.7425, 0.7326], ["Zr", 0.5798, 0.6437, 0.8001], ["Zr", 0.0983, 0.7239, 0.8828], ["O", 0.9732, 0.4693, 0.6552], ["O", 0.157, 0.3498, 0.9619], ["Zr", 0.3489, 0.0144, 0.9306], ["O", 0.772, 0.9077, 0.9068], ["O", 0.1879, 0.559, 0.7041], ["Zr", 0.7776, 0.5056, 0.6807], ["Zr", 0.1223, 0.0327, 0.878], ["Si", 0.953, 0.7118, 0.7242], ["O", 0.8087, 0.2294, 0.9119], ["O", 0.7391, 0.6819, 0.7017], ["N", 0.0825, 0.1965, 0.9081], ["O", 0.8529, 0.2181, 0.7511], ["Si", 0.0172, 0.8388, 0.9452], ["Si", 0.6069, 0.2154, 0.8547], ["O", 0.2341, 0.6722, 0.8569], ["N", 0.0162, 0.0418, 0.7747], ["Si", 0.8111, 0.1708, 0.7174], ["O", 0.8237, 0.5636, 0.7356], ["N", 0.7956, 0.008, 0.7144], ["Zr", 0.6048, 0.5266, 0.7391], ["O", 0.4411, 0.4686, 0.6487], ["Si", 0.1662, 0.4924, 0.9486], ["N", 0.5888, 0.8574, 0.8657], ["Zr", 0.5339, 0.1809, 0.678], ["O", 0.4931, 0.7008, 0.9135], ["Si", 0.4356, 0.8286, 0.7909], ["O", 0.7471, 0.6126, 0.65], ["O", 0.8089, 0.143, 0.9615], ["Zr", 0.2979, 0.2829, 0.9308], ["Zr", 0.8909, 0.387, 0.8787], ["O", 0.3187, 0.6309, 0.9595], ["Zr", 0.8691, 0.8988, 0.6915], ["O", 0.677, 0.3597, 0.8751], ["Zr", 0.9175, 0.5946, 0.8105], ["O", 0.5491, 0.7489, 0.7096], ["O", 0.7323, 0.5988, 0.8257], ["Zr", 0.3272, 0.2779, 0.6975], ["O", 0.1494, 0.1375, 0.7191], ["O", 0.5574, 0.0934, 0.9442], ["O", 0.3518, 0.1782, 0.9605], ["N", 0.8959, 0.6703, 0.9582], ["Si", 0.6161, 0.3252, 0.7927], ["O", 0.453, 0.5011, 0.8326], ["O", 0.4166, 0.692, 0.8102], ["O", 0.8543, 0.1789, 0.6519], ["Zr", 0.4098, 0.8616, 0.8648], ["Si", 0.6305, 0.7769, 0.8921], ["N", 0.2942, 0.1275, 0.9051], ["Si", 0.9728, 0.3236, 0.6661], ["O", 0.9356, 0.3088, 0.7007], ["O", 0.4585, 0.5806, 0.7601], ["N", 0.9721, 0.8715, 0.728], ["O", 0.5268, 0.1918, 0.7695], ["O", 0.0295, 0.8486, 0.9083], ["Si", 0.1606, 0.3586, 0.8904], ["N", 0.463, 0.0702, 0.8659], ["O", 0.0611, 0.7622, 0.787], ["Zr", 0.215, 0.5181, 0.8282], ["O", 0.2016, 0.8393, 0.6524], ["Si", 0.0965, 0.0189, 0.7454], ["N", 0.1413, 0.3541, 0.6597], ["N", 0.2437, 0.0059, 0.7602], ["N", 0.7913, 0.3914, 0.7953], ["O", 0.3566, 0.1847, 0.6587], ["Zr", 0.9026, 0.0669, 0.931], ["Si", 0.723, 0.2113, 0.9423], ["Zr", 0.9274, 0.3163, 0.7879], ["O", 0.2972, 0.8379, 0.9036], ["O", 0.1362, 0.3452, 0.7988], ["N", 0.9747, 0.9645, 0.9572], ["O", 0.7211, 0.8476, 0.8128], ["Si", 0.4808, 0.6451, 0.9467], ["O", 0.3254, 0.3988, 0.8919], ["Si", 0.1907, 0.8238, 0.7636], ["O", 0.4184, 0.9239, 0.8165], ["Zr", 0.5641, 0.615, 0.676], ["O", 0.9756, 0.6785, 0.6897], ["N", 0.3072, 0.7689, 0.7662], ["Zr", 0.0654, 0.1492, 0.8125], ["Zr", 0.3363, 0.0551, 0.83], ["O", 0.5161, 0.0103, 0.6549], ["O", 0.7432, 0.1923, 0.8522], ["N", 0.5386, 0.2653, 0.8261], ["Zr", 0.3736, 0.6628, 0.7327], ["O", 0.9813, 0.975, 0.6568], ["N", 0.1731, 0.8996, 0.8556], ["Zr", 0.7905, 0.9419, 0.7695], ["O", 0.6617, 0.8284, 0.6581], ["O", 0.7223, 0.7313, 0.7644], ["Si", 0.2554, 0.5024, 0.6779], ["O", 0.396, 0.303, 0.7432], ["Zr", 0.193, 0.7369, 0.6861], ["Si", 0.3958, 0.1547, 0.7474], ["O", 0.3174, 0.6464, 0.6569], ["N", 0.1806, 0.878, 0.9577], ["O", 0.0386, 0.514, 0.9618], ["N", 0.7557, 0.367, 0.9575], ["N", 0.8602, 0.1239, 0.8057], ["O", 0.0643, 0.5249, 0.8055], ["N", 0.6523, 0.1363, 0.7055], ["Zr", 0.7689, 0.0065, 0.8424], ["O", 0.9558, 0.0331, 0.8521], ["O", 0.6593, 0.6522, 0.8823], ["N", 0.0791, 0.377, 0.8608]]}, "structure_after_r2scan": {"lattice_angstrom": [[9.567, 5.524, 0.0], [-9.567, 5.524, 0.0], [0.0, 0.0, 45.647]], "sites_fractional": [["Ga", 0.9938, 0.4962, 0.614], ["Ga", 0.1652, 0.8347, 0.6141], ["Ga", 0.9958, 0.9973, 0.617], ["Ga", 0.163, 0.3354, 0.617], ["Ga", 0.3262, 0.661, 0.6148], ["Ga", 0.3326, 0.1708, 0.6183], ["Ga", 0.4926, 0.4968, 0.6103], ["Ga", 0.6636, 0.8325, 0.6156], ["Ga", 0.4956, 0.9979, 0.6142], ["Ga", 0.6664, 0.3329, 0.6126], ["Ga", 0.8228, 0.6628, 0.6126], ["Ga", 0.8302, 0.164, 0.6124], ["N", 0.1615, 0.664, 0.6009], ["N", 0.3321, 0.0048, 0.6012], ["N", 0.1645, 0.1673, 0.6033], ["N", 0.3229, 0.4974, 0.599], ["N", 0.4945, 0.8297, 0.6018], ["N", 0.4979, 0.3303, 0.6001], ["N", 0.6598, 0.6684, 0.599], ["N", 0.8297, 0.9959, 0.6008], ["N", 0.6627, 0.1636, 0.5998], ["N", 0.8315, 0.5, 0.5996], ["N", 0.995, 0.8304, 0.6013], ["N", 0.9977, 0.3327, 0.5998], ["Ga", 0.166, 0.6661, 0.5581], ["Ga", 0.3336, 0.0018, 0.5584], ["Ga", 0.1668, 0.1673, 0.5594], ["Ga", 0.3305, 0.4994, 0.5572], ["Ga", 0.4994, 0.8325, 0.5583], ["Ga", 0.499, 0.3316, 0.5576], ["Ga", 0.666, 0.6678, 0.557], ["Ga", 0.8331, 0.9989, 0.5581], ["Ga", 0.6662, 0.1661, 0.5574], ["Ga", 0.8337, 0.5001, 0.5572], ["Ga", 0.9996, 0.8335, 0.5583], ["Ga", 0.0009, 0.3337, 0.5577], ["N", 0.0, 0.5, 0.5438], ["N", 0.1667, 0.8333, 0.5438], ["N", 0.0, 0.0, 0.5438], ["N", 0.1667, 0.3333, 0.5438], ["N", 0.3333, 0.6667, 0.5438], ["N", 0.3333, 0.1667, 0.5438], ["N", 0.5, 0.5, 0.5438], ["N", 0.6667, 0.8333, 0.5438], ["N", 0.5, 0.0, 0.5438], ["N", 0.6667, 0.3333, 0.5438], ["N", 0.8333, 0.6667, 0.5438], ["N", 0.8333, 0.1667, 0.5438], ["Ga", 0.0, 0.5, 0.5009], ["Ga", 0.1667, 0.8333, 0.5009], ["Ga", 0.0, 0.0, 0.5009], ["Ga", 0.1667, 0.3333, 0.5009], ["Ga", 0.3333, 0.6667, 0.5009], ["Ga", 0.3333, 0.1667, 0.5009], ["Ga", 0.5, 0.5, 0.5009], ["Ga", 0.6667, 0.8333, 0.5009], ["Ga", 0.5, 0.0, 0.5009], ["Ga", 0.6667, 0.3333, 0.5009], ["Ga", 0.8333, 0.6667, 0.5009], ["Ga", 0.8333, 0.1667, 0.5009], ["N", 0.1667, 0.6667, 0.4869], ["N", 0.3333, 1.0, 0.4869], ["N", 0.1667, 0.1667, 0.4869], ["N", 0.3333, 0.5, 0.4869], ["N", 0.5, 0.8333, 0.4869], ["N", 0.5, 0.3333, 0.4869], ["N", 0.6667, 0.6667, 0.4869], ["N", 0.8333, 1.0, 0.4869], ["N", 0.6667, 0.1667, 0.4869], ["N", 0.8333, 0.5, 0.4869], ["N", 0.0, 0.8333, 0.4869], ["N", 1.0, 0.3333, 0.4869], ["Ga", 0.1667, 0.6667, 0.444], ["Ga", 0.3333, 1.0, 0.444], ["Ga", 0.1667, 0.1667, 0.444], ["Ga", 0.3333, 0.5, 0.444], ["Ga", 0.5, 0.8333, 0.444], ["Ga", 0.5, 0.3333, 0.444], ["Ga", 0.6667, 0.6667, 0.444], ["Ga", 0.8333, 1.0, 0.444], ["Ga", 0.6667, 0.1667, 0.444], ["Ga", 0.8333, 0.5, 0.444], ["Ga", 0.0, 0.8333, 0.444], ["Ga", 1.0, 0.3333, 0.444], ["N", 0.0, 0.5, 0.43], ["N", 0.1667, 0.8333, 0.43], ["N", 0.0, 0.0, 0.43], ["N", 0.1667, 0.3333, 0.43], ["N", 0.3333, 0.6667, 0.43], ["N", 0.3333, 0.1667, 0.43], ["N", 0.5, 0.5, 0.43], ["N", 0.6667, 0.8333, 0.43], ["N", 0.5, 0.0, 0.43], ["N", 0.6667, 0.3333, 0.43], ["N", 0.8333, 0.6667, 0.43], ["N", 0.8333, 0.1667, 0.43], ["Ga", 0.0, 0.5, 0.3871], ["Ga", 0.1667, 0.8333, 0.3871], ["Ga", 0.0, 0.0, 0.3871], ["Ga", 0.1667, 0.3333, 0.3871], ["Ga", 0.3333, 0.6667, 0.3871], ["Ga", 0.3333, 0.1667, 0.3871], ["Ga", 0.5, 0.5, 0.3871], ["Ga", 0.6667, 0.8333, 0.3871], ["Ga", 0.5, 0.0, 0.3871], ["Ga", 0.6667, 0.3333, 0.3871], ["Ga", 0.8333, 0.6667, 0.3871], ["Ga", 0.8333, 0.1667, 0.3871], ["N", 0.1667, 0.6667, 0.3731], ["N", 0.3333, 1.0, 0.3731], ["N", 0.1667, 0.1667, 0.3731], ["N", 0.3333, 0.5, 0.3731], ["N", 0.5, 0.8333, 0.3731], ["N", 0.5, 0.3333, 0.3731], ["N", 0.6667, 0.6667, 0.3731], ["N", 0.8333, 1.0, 0.3731], ["N", 0.6667, 0.1667, 0.3731], ["N", 0.8333, 0.5, 0.3731], ["N", 0.0, 0.8333, 0.3731], ["N", 1.0, 0.3333, 0.3731], ["H", 0.3333, 1.0, 0.3507], ["H", 0.1667, 0.1667, 0.3507], ["H", 0.3333, 0.5, 0.3507], ["H", 0.5, 0.8333, 0.3507], ["H", 0.6667, 0.6667, 0.3507], ["H", 0.6667, 0.1667, 0.3507], ["H", 0.8333, 0.5, 0.3507], ["H", 0.0, 0.8333, 0.3507], ["H", 1.0, 0.3333, 0.3507], ["Ga", 0.0053, 0.5022, 0.0042], ["Ga", 0.1713, 0.8397, 0.9983], ["Ga", 0.9995, 0.9943, 0.9984], ["Ga", 0.171, 0.3345, 0.003], ["Ga", 0.3366, 0.6683, 0.0024], ["Ga", 0.34, 0.1693, 0.0004], ["Ga", 0.5007, 0.4953, 0.9954], ["Ga", 0.6646, 0.8259, 0.0004], ["Ga", 0.5105, 0.0108, 0.9994], ["Ga", 0.6792, 0.3424, 0.9982], ["Ga", 0.842, 0.6685, 0.9987], ["Ga", 0.8358, 0.1642, 0.0038], ["N", 0.1723, 0.6725, 0.0143], ["N", 0.3417, 0.0031, 0.0135], ["N", 0.1681, 0.1648, 0.0134], ["N", 0.3386, 0.5024, 0.0149], ["N", 0.5017, 0.8395, 0.0136], ["N", 0.5091, 0.3372, 0.0128], ["N", 0.6697, 0.661, 0.0128], ["N", 0.8325, 0.9946, 0.0142], ["N", 0.6719, 0.1724, 0.0145], ["N", 0.8399, 0.5035, 0.0153], ["N", 0.0048, 0.8348, 0.0148], ["N", 0.0022, 0.3325, 0.0156], ["Ga", 0.168, 0.669, 0.0572], ["Ga", 0.3343, 1.0, 0.0565], ["Ga", 0.1663, 0.1651, 0.0566], ["Ga", 0.3354, 0.5005, 0.0572], ["Ga", 0.5006, 0.8351, 0.0569], ["Ga", 0.502, 0.3352, 0.0558], ["Ga", 0.667, 0.6645, 0.0557], ["Ga", 0.8335, 0.998, 0.0569], ["Ga", 0.6662, 0.1678, 0.0571], ["Ga", 0.8329, 0.5007, 0.0573], ["Ga", 0.0001, 0.8331, 0.0566], ["Ga", 0.0004, 0.3332, 0.0581], ["N", 0.0, 0.5, 0.0709], ["N", 0.1667, 0.8333, 0.0709], ["N", 0.0, 0.0, 0.0709], ["N", 0.1667, 0.3333, 0.0709], ["N", 0.3333, 0.6667, 0.0709], ["N", 0.3333, 0.1667, 0.0709], ["N", 0.5, 0.5, 0.0709], ["N", 0.6667, 0.8333, 0.0709], ["N", 0.5, 0.0, 0.0709], ["N", 0.6667, 0.3333, 0.0709], ["N", 0.8333, 0.6667, 0.0709], ["N", 0.8333, 0.1667, 0.0709], ["Ga", 0.0, 0.5, 0.1138], ["Ga", 0.1667, 0.8333, 0.1138], ["Ga", 0.0, 0.0, 0.1138], ["Ga", 0.1667, 0.3333, 0.1138], ["Ga", 0.3333, 0.6667, 0.1138], ["Ga", 0.3333, 0.1667, 0.1138], ["Ga", 0.5, 0.5, 0.1138], ["Ga", 0.6667, 0.8333, 0.1138], ["Ga", 0.5, 0.0, 0.1138], ["Ga", 0.6667, 0.3333, 0.1138], ["Ga", 0.8333, 0.6667, 0.1138], ["Ga", 0.8333, 0.1667, 0.1138], ["N", 0.1667, 0.6667, 0.1278], ["N", 0.3333, 1.0, 0.1278], ["N", 0.1667, 0.1667, 0.1278], ["N", 0.3333, 0.5, 0.1278], ["N", 0.5, 0.8333, 0.1278], ["N", 0.5, 0.3333, 0.1278], ["N", 0.6667, 0.6667, 0.1278], ["N", 0.8333, 1.0, 0.1278], ["N", 0.6667, 0.1667, 0.1278], ["N", 0.8333, 0.5, 0.1278], ["N", 0.0, 0.8333, 0.1278], ["N", 1.0, 0.3333, 0.1278], ["Ga", 0.1667, 0.6667, 0.1707], ["Ga", 0.3333, 1.0, 0.1707], ["Ga", 0.1667, 0.1667, 0.1707], ["Ga", 0.3333, 0.5, 0.1707], ["Ga", 0.5, 0.8333, 0.1707], ["Ga", 0.5, 0.3333, 0.1707], ["Ga", 0.6667, 0.6667, 0.1707], ["Ga", 0.8333, 1.0, 0.1707], ["Ga", 0.6667, 0.1667, 0.1707], ["Ga", 0.8333, 0.5, 0.1707], ["Ga", 0.0, 0.8333, 0.1707], ["Ga", 1.0, 0.3333, 0.1707], ["N", 0.0, 0.5, 0.1847], ["N", 0.1667, 0.8333, 0.1847], ["N", 0.0, 0.0, 0.1847], ["N", 0.1667, 0.3333, 0.1847], ["N", 0.3333, 0.6667, 0.1847], ["N", 0.3333, 0.1667, 0.1847], ["N", 0.5, 0.5, 0.1847], ["N", 0.6667, 0.8333, 0.1847], ["N", 0.5, 0.0, 0.1847], ["N", 0.6667, 0.3333, 0.1847], ["N", 0.8333, 0.6667, 0.1847], ["N", 0.8333, 0.1667, 0.1847], ["Ga", 0.0, 0.5, 0.2276], ["Ga", 0.1667, 0.8333, 0.2276], ["Ga", 0.0, 0.0, 0.2276], ["Ga", 0.1667, 0.3333, 0.2276], ["Ga", 0.3333, 0.6667, 0.2276], ["Ga", 0.3333, 0.1667, 0.2276], ["Ga", 0.5, 0.5, 0.2276], ["Ga", 0.6667, 0.8333, 0.2276], ["Ga", 0.5, 0.0, 0.2276], ["Ga", 0.6667, 0.3333, 0.2276], ["Ga", 0.8333, 0.6667, 0.2276], ["Ga", 0.8333, 0.1667, 0.2276], ["N", 0.1667, 0.6667, 0.2416], ["N", 0.3333, 1.0, 0.2416], ["N", 0.1667, 0.1667, 0.2416], ["N", 0.3333, 0.5, 0.2416], ["N", 0.5, 0.8333, 0.2416], ["N", 0.5, 0.3333, 0.2416], ["N", 0.6667, 0.6667, 0.2416], ["N", 0.8333, 1.0, 0.2416], ["N", 0.6667, 0.1667, 0.2416], ["N", 0.8333, 0.5, 0.2416], ["N", 0.0, 0.8333, 0.2416], ["N", 1.0, 0.3333, 0.2416], ["H", 0.3333, 1.0, 0.264], ["H", 0.1667, 0.1667, 0.264], ["H", 0.3333, 0.5, 0.264], ["H", 0.5, 0.8333, 0.264], ["H", 0.6667, 0.6667, 0.264], ["H", 0.6667, 0.1667, 0.264], ["H", 0.8333, 0.5, 0.264], ["H", 0.0, 0.8333, 0.264], ["H", 1.0, 0.3333, 0.264], ["N", 0.3644, 0.4868, 0.7012], ["Zr", 0.5882, 0.928, 0.6894], ["N", 0.4589, 0.484, 0.9544], ["O", 0.9511, 0.5637, 0.8538], ["O", 0.3843, 0.8349, 0.7057], ["O", 0.5981, 0.7785, 0.9631], ["N", 0.94, 0.5328, 0.91], ["O", 0.6803, 0.3303, 0.6532], ["O", 0.3997, 0.1241, 0.7132], ["O", 0.5848, 0.9029, 0.7758], ["N", 0.5795, 0.4217, 0.6986], ["O", 0.2233, 0.1494, 0.8402], ["O", 0.6048, 0.4569, 0.7813], ["Si", 0.8871, 0.5183, 0.9446], ["O", 0.1528, 0.4699, 0.9145], ["Zr", 0.6013, 0.4877, 0.8559], ["O", 0.1201, 0.742, 0.733], ["Zr", 0.5853, 0.6487, 0.8007], ["Zr", 0.0964, 0.7171, 0.8837], ["O", 0.964, 0.4632, 0.6554], ["O", 0.1561, 0.347, 0.9622], ["Zr", 0.3421, 0.0085, 0.9323], ["O", 0.7697, 0.9031, 0.9068], ["O", 0.1838, 0.5559, 0.704], ["Zr", 0.7794, 0.5054, 0.6808], ["Zr", 0.1155, 0.0239, 0.8787], ["Si", 0.9601, 0.7121, 0.7251], ["O", 0.7859, 0.2116, 0.9133], ["O", 0.7506, 0.689, 0.7017], ["N", 0.0766, 0.19, 0.9088], ["O", 0.8472, 0.1977, 0.7523], ["Si", 0.01, 0.8324, 0.9454], ["Si", 0.6054, 0.2115, 0.8551], ["O", 0.2337, 0.6667, 0.8584], ["N", 0.0174, 0.0401, 0.7755], ["Si", 0.8092, 0.1631, 0.7178], ["O", 0.829, 0.5673, 0.7371], ["N", 0.7942, 0.0014, 0.7143], ["Zr", 0.6174, 0.5354, 0.7411], ["O", 0.4425, 0.4824, 0.6481], ["Si", 0.1629, 0.4881, 0.9489], ["N", 0.5872, 0.8547, 0.8659], ["Zr", 0.532, 0.1748, 0.6783], ["O", 0.4894, 0.696, 0.9133], ["Si", 0.4346, 0.8256, 0.7922], ["O", 0.7505, 0.612, 0.6501], ["O", 0.8133, 0.1428, 0.963], ["Zr", 0.2951, 0.2794, 0.9307], ["Zr", 0.8858, 0.3802, 0.8794], ["O", 0.3156, 0.6275, 0.9592], ["Zr", 0.8796, 0.9005, 0.6927], ["O", 0.6748, 0.3552, 0.8757], ["Zr", 0.9226, 0.5934, 0.8112], ["O", 0.5512, 0.7443, 0.7102], ["O", 0.7421, 0.6021, 0.8262], ["Zr", 0.3321, 0.28, 0.6997], ["O", 0.1539, 0.1394, 0.7207], ["O", 0.5521, 0.0776, 0.9541], ["O", 0.3527, 0.1759, 0.9607], ["N", 0.8907, 0.6642, 0.9585], ["Si", 0.6213, 0.3241, 0.7933], ["O", 0.4604, 0.5007, 0.8324], ["O", 0.4169, 0.6888, 0.811], ["O", 0.8494, 0.1766, 0.6521], ["Zr", 0.4079, 0.8576, 0.866], ["Si", 0.6275, 0.7723, 0.892], ["N", 0.2879, 0.1185, 0.9063], ["Si", 0.9681, 0.3202, 0.6666], ["O", 0.9347, 0.3025, 0.7015], ["O", 0.4628, 0.5824, 0.7605], ["N", 0.9847, 0.8738, 0.7281], ["O", 0.536, 0.1942, 0.7693], ["O", 0.0224, 0.8409, 0.9087], ["Si", 0.1531, 0.3512, 0.8908], ["N", 0.4612, 0.0677, 0.8669], ["O", 0.066, 0.7604, 0.7873], ["Zr", 0.2159, 0.5144, 0.8291], ["O", 0.1973, 0.84, 0.6529], ["Si", 0.1017, 0.0191, 0.7468], ["N", 0.1358, 0.3534, 0.659], ["N", 0.2496, 0.0065, 0.7612], ["N", 0.797, 0.3891, 0.796], ["O", 0.3577, 0.1889, 0.6593], ["Zr", 0.8963, 0.0605, 0.9314], ["Si", 0.718, 0.2022, 0.9454], ["Zr", 0.9314, 0.3137, 0.7879], ["O", 0.2957, 0.8347, 0.9047], ["O", 0.1394, 0.3418, 0.7997], ["N", 0.9684, 0.9581, 0.9575], ["O", 0.7268, 0.8491, 0.8138], ["Si", 0.4785, 0.6417, 0.9466], ["O", 0.3182, 0.3922, 0.8924], ["Si", 0.1969, 0.8237, 0.7641], ["O", 0.4071, 0.9145, 0.8177], ["Zr", 0.5667, 0.6119, 0.6776], ["O", 0.9778, 0.6741, 0.6906], ["N", 0.3119, 0.7665, 0.7662], ["Zr", 0.067, 0.1462, 0.8136], ["Zr", 0.3343, 0.0509, 0.8315], ["O", 0.5134, 0.0062, 0.655], ["O", 0.7418, 0.1886, 0.8529], ["N", 0.5407, 0.2632, 0.8264], ["Zr", 0.3731, 0.6567, 0.7327], ["O", 0.9806, 0.9739, 0.6563], ["N", 0.1685, 0.8918, 0.8563], ["Zr", 0.7931, 0.9525, 0.7706], ["O", 0.6546, 0.822, 0.6575], ["O", 0.7242, 0.7374, 0.7643], ["Si", 0.2511, 0.4996, 0.6777], ["O", 0.4016, 0.3039, 0.7444], ["Zr", 0.1956, 0.7369, 0.6862], ["Si", 0.4016, 0.1556, 0.7484], ["O", 0.3048, 0.6434, 0.6566], ["N", 0.1736, 0.8727, 0.9578], ["O", 0.0347, 0.5084, 0.9623], ["N", 0.7496, 0.3606, 0.9583], ["N", 0.8642, 0.124, 0.8068], ["O", 0.0686, 0.5232, 0.806], ["N", 0.6532, 0.1326, 0.7051], ["Zr", 0.7702, 0.0052, 0.8436], ["O", 0.9549, 0.0275, 0.8531], ["O", 0.6585, 0.6492, 0.8825], ["N", 0.073, 0.3686, 0.8611]]}, "definitions": "The barrier for holes is the channel's valence edge less the insulator's, and that for electrons is the insulator's conduction edge less the channel's. By our own rule, the glass's valence edge passes over one filled level for every 20 anions, which in oxides usually puts it 0.2 to 0.7 eV under the highest, and with nitrogen can put it further. Its conduction edge passes over up to as many empty levels that are spread over fewer than ten atoms.", "run_times": ["r²SCAN and HSE06 on the channel's crystal (4 atoms): 11 s on 16 vCPUs (Intel Xeon).", "melt, quench and vibrations of the glass with PET-MAD, 6 runs (110 atoms): 3,071 to 3,466 s each on 4 vCPUs (AMD EPYC).", "r²SCAN relaxation of the glass in the DFT code, 6 runs (110 atoms): 198 to 617 s each on 16 vCPUs (AMD EPYC, Intel Xeon).", "levels of the glass in the DFT code, once with HSE06 and twice with dielectric-dependent PBE0, 6 runs (110 atoms): 205 to 353 s each on 16 vCPUs (AMD EPYC, Intel Xeon).", "melt and quench of the insulator on the channel with PET-MAD, 10 runs (291 atoms): 1,126 to 1,804 s each on 16 vCPUs (AMD EPYC, Intel Xeon).", "r²SCAN relaxation of the stack in the DFT code, 10 runs (381 atoms): 379 to 1,571 s each on 16 vCPUs (Intel Xeon)."]}